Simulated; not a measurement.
{"formula": "NpCl2F2", "space_group": "P-1", "property": "effective masses", "method": {"name": "r²SCAN+rVV10 without spin–orbit coupling or phonons, as the bare bands' conductivity masses, averaged over each edge's carriers at 300 K", "program": "The DFT code and BoltzTraP2 26.3.1"}, "notes": ["A carrier's mass is the harmonic mean over directions.", "The distance to the next band is the least at one k-point, among the states within 0.1 eV of the edge.", "The moments are held in their order, which a real crystal may have lost at 300 K. Another order, even of nearly the same energy, can halve or double a heavy mass.", "Values are capped at 50 mₑ. A heavier mass is only rough, and the interpolation's noise can make it far too light.", "In reality an actinide's 5f bands are much changed by spin–orbit coupling and by correlation, which are left out, so the figures for any edge that is made of them are only a rough guide.", "Coordinates of k are in the reciprocal axes of the conventional cell.", "The remaining notes are on the crystal's structure and ground state.", "A partly filled 5f shell has several states in r²SCAN, and a calculation can end in one that is up to 0.1 eV per atom above the lowest, with another gap and another ranking of the magnetic orders. An order of the 5f electrons can distort a crystal far more here than it really does: in our tests it strained a cubic one by 3.5%.", "The ground state's moments on neptunium are the spins alone, without the orbital moments that spin–orbit coupling brings. The real moments on neptunium, and their order, may be quite different, or they may vanish.", "r²SCAN puts the filled 5f levels of neptunium too high and the empty ones too low, so the real gap may be much wider than r²SCAN's, as it was by 1.5 to 2 eV in our tests of three dioxides.", "With spin–orbit coupling a gap in r²SCAN+rVV10 is usually too narrow, so it needn't be nearer the real one than the gap without.", "r²SCAN+rVV10 can choose the wrong magnetic order, or give one to a crystal that really has none."], "caution": "Some of these results are doubtful; see the notes after them.", "structure": {"cell": {"a": 6.192, "b": 6.228, "c": 6.298, "alpha": 108.99, "beta": 90.91, "gamma": 106.91}, "sites": [["Np", "2i", 0.2214, 0.2957, 0.0358], ["Cl", "2i", 0.0044, 0.6279, 0.2794], ["Cl", "2i", 0.4488, 0.1915, 0.297], ["F", "2i", 0.0834, 0.9126, 0.8252], ["F", "2i", 0.4921, 0.6696, 0.1692]], "relaxed_in": "r²SCAN+rVV10", "starting_structure": "a calculated one, made by putting other elements into a structure from the Materials Project or the Crystallography Open Database and relaxing it with the learned potential PET-OMat"}, "values": {"electron_mass_mₑ": "over 50", "electron_masses_by_direction_mₑ": {"at 19° from [110]": 43, "at 18° from a": 46, "at 3° from the normal to the ab plane": "over 50"}, "electron_mass_within_layers_mₑ": 44, "electron_density_of_states_mass_mₑ": 22, "effective_density_of_conduction_states_at_300_K_per_cm3": 2.6e+21, "conduction_bottom_at": "zone-boundary point k = (0.5, −0.5, 0)", "distance_to_the_next_conduction_band_of_its_spin_eV": 0.06, "hole_mass_mₑ": 7.6, "hole_masses_by_direction_mₑ": {"at 8° from [110]": 4.2, "at 9° from [1−10]": 6.8, "at 2° from the normal to the ab plane": "over 50"}, "hole_mass_within_layers_mₑ": 5.2, "hole_density_of_states_mass_mₑ": 7.6, "effective_density_of_valence_states_at_300_K_per_cm3": 5.2e+20, "valence_top_at": "Γ", "distance_to_the_next_valence_band_of_its_spin_eV": 0.08}, "ground_state": {"method": "r²SCAN+rVV10", "program": "dft", "energy_above_hull_meV_per_atom": 68, "magnetic_order": "antiferromagnetic"}, "notes_on_the_results": {"notes": ["Electrons, whose edge lies at the zone-boundary point k = (0.5, −0.5, 0): 42.6 mₑ at 19° from [110], 45.8 at 18° from a and 530 at 3° from the normal to the ab plane, with a harmonic mean of 64. Within the layers the mass runs from 42.6 mₑ at 18° from [110] to 45.9 at 18° from a, with a harmonic mean of 44.2. Their density-of-states mass, with all bands and valleys, is 22.2 mₑ. At the edge's own wavevector, the next band of its spin lies 0.14 eV higher. Among the states within 0.1 eV of the edge, that vertical distance falls to about 0.06 eV.", "Holes, whose edge lies at Γ: 4.15 mₑ at 8° from [110], 6.78 at 9° from [1−10] and 120 at 2° from the normal to the ab plane, with a harmonic mean of 7.55. Within the layers the mass runs from 4.15 mₑ at 8° from [110] to 6.79 at 8° from [1−10], with a harmonic mean of 5.15. Their density-of-states mass, with all bands and valleys, is 7.59 mₑ. At the edge's own wavevector, the next band of its spin lies 0.20 eV lower. Among the states within 0.1 eV of the edge, that vertical distance falls to about 0.08 eV.", "The gap of these bands, 1.45 eV, is well under HSE06's, 3.30, so their edges may be other states than the real ones, or have other shapes.", "The remaining notes are on the crystal's structure and ground state.", "The crystal's relaxation began in space group C2/m with 10 atoms in the primitive cell, and didn't keep that symmetry."], "on_the_method": {"known_error": "We have no test on magnets or on bands as narrow as its electrons' and holes', whose masses depend strongly on the functional, and whose real carriers often hop as small polarons."}}, "run_times": {"this_property": ["r²SCAN+rVV10 single point with band energies, 4 runs (10 atoms, 180 k-points, spin-polarised): from 3.8 min (bands at 123 k-points) to 4.8 min (bands at 320 k-points) on 16 vCPUs (AMD EPYC), summing to 17 min.", "BoltzTraP2, band interpolation and Boltzmann transport (10 atoms, 12 bands, 310 irreducible k-points): 10 s on 4 vCPUs (AMD EPYC).", "Together these used 4.6 vCPU-hours."]}}